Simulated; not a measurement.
{"formula": "ZnS", "space_group": "P3m1", "property": "piezoelectric response", "method": {"name": "r²SCAN, from the Berry phases and stresses of strained cells, the Born charges and the vibrations at Γ, at 0 K", "program": "dft", "known_error": "In our tests of r²SCAN on three crystals like wurtzite, d₃₃ was 2 to 20% from the measured one, and a soft crystal's coefficients, or those whose electrons' and atoms' parts largely cancel, can be much further off."}, "notes": ["The coefficients are the independent ones of one domain, in Voigt's notation, with x along a and y in the plane of a and b. e is for a held strain, and d for a free crystal. Both change sign in the inverted crystal.", "The remaining notes are on the crystal's structure and ground state.", "The gap in r²SCAN is typically 20 to 30% too narrow, by our tests."], "caution": "Some of these results are doubtful; see the notes after them.", "values": {"largest_longitudinal_e_C_per_m2": 0.16, "largest_longitudinal_d_pC_per_N": 1.6, "largest_shear_d_pC_per_N": 2.7, "size_of_hydrostatic_d_pC_per_N": 0.1, "largest_longitudinal_g_mV_m_per_N": 21.2, "largest_thickness_coupling_k2_percent": 0.2, "largest_shear_thickness_coupling_k2_percent": 0.4, "largest_clamped_film_e31f_C_per_m2": 0.14, "largest_harvesting_figure_GPa": 0.28, "e_C_per_m2": {"e15": -0.08, "e22": 0.0, "e31": -0.09, "e33": 0.16}, "d_pC_per_N": {"d15": -2.7, "d22": 0.0, "d31": -0.9, "d33": 1.6}, "elastic_constants_GPa": {"C11": 130, "C12": 60.2, "C13": 45.4, "C33": 147, "C44": 30.6, "C14": 0.0}}, "structure": {"cell": {"a": 3.81, "c": 49.821}, "sites": [["Zn", "1a", 0, 0, 0], ["Zn", "1a", 0, 0, 0.1251], ["Zn", "1a", 0, 0, 0.3125], ["Zn", "1a", 0, 0, 0.4376], ["Zn", "1a", 0, 0, 0.6875], ["Zn", "1a", 0, 0, 0.8127], ["Zn", "1b", "1/3", "2/3", 0.0625], ["Zn", "1b", "1/3", "2/3", 0.25], ["Zn", "1b", "1/3", "2/3", 0.5], ["Zn", "1b", "1/3", "2/3", 0.6251], ["Zn", "1b", "1/3", "2/3", 0.8751], ["Zn", "1c", "2/3", "1/3", 0.1876], ["Zn", "1c", "2/3", "1/3", 0.375], ["Zn", "1c", "2/3", "1/3", 0.5625], ["Zn", "1c", "2/3", "1/3", 0.7501], ["Zn", "1c", "2/3", "1/3", 0.9375], ["S", "1a", 0, 0, 0.0468], ["S", "1a", 0, 0, 0.1719], ["S", "1a", 0, 0, 0.3593], ["S", "1a", 0, 0, 0.4844], ["S", "1a", 0, 0, 0.7344], ["S", "1a", 0, 0, 0.8595], ["S", "1b", "1/3", "2/3", 0.1095], ["S", "1b", "1/3", "2/3", 0.2968], ["S", "1b", "1/3", "2/3", 0.5468], ["S", "1b", "1/3", "2/3", 0.6719], ["S", "1b", "1/3", "2/3", 0.9219], ["S", "1c", "2/3", "1/3", 0.2344], ["S", "1c", "2/3", "1/3", 0.4219], ["S", "1c", "2/3", "1/3", 0.6095], ["S", "1c", "2/3", "1/3", 0.797], ["S", "1c", "2/3", "1/3", 0.9844]], "relaxed_in": "r²SCAN", "starting_structure": "a calculated one from the Materials Project"}, "ground_state": {"method": "r²SCAN", "program": "dft", "energy_above_hull_meV_per_atom": 0, "magnetic_order": "none"}, "notes_on_the_results": {"notes": ["The longitudinal e is largest in size along c, at +0.16 C/m². Of that, −0.75 comes from the electrons with the atoms held, and +0.91 from the atoms' shifts, which follow the vibration at 273 cm⁻¹ (67% S and 33% Zn, by kinetic energy).", "A plate's most nearly longitudinal thickness vibration has a coupling k² of up to 0.2%, with the plate's normal along c. Along it, the static permittivity with the cell held is 8.6, and the stiffness against stretching is 147 GPa. A shear thickness vibration's k² is up to 0.4%, with the normal along any direction 32° from c. Its motion is along (x, y, z) = (0.91, 0.00, −0.42) if the normal lies between x and z, with an e of 0.11 C/m² in size and a stiffness at zero field of 42.1 GPa. The static permittivity along that normal is 8.5.", "In a film that its substrate holds in the plane, the transverse coefficient e₃₁,f, which is the charge on its faces for a stretch in the plane, is up to 0.14 C/m² in size, with the film's normal along any direction 64° from c. With that normal, e₃₁,f is +0.14 C/m² for a stretch along (x, y, z) = (−0.44, 0.00, 0.90) if the normal lies between x and z, against 0.00 for one across that. Of the +0.14, −0.66 comes from the electrons with the atoms held, and +0.80 from the atoms' shifts, to which the vibration at 274 cm⁻¹ (67% S and 33% Zn, by kinetic energy) gives +0.55. The harvesting figure e₃₁,f²/ε is up to 0.28 GPa, with the normal along any direction 64° from c, where the film's relative permittivity is 8.5.", "In size, the largest longitudinal d is 1.6 pC/N, along c. The largest voltage coefficient g of a plate with electrodes on its faces, which is d over the free crystal's permittivity, both along its normal, is 21.2 mV m/N, along c. The largest shear coefficient of any cut is 2.7 pC/N in size, with the field along any direction normal to c, and the shear in a plane that contains the field. The hydrostatic coefficient, which is the polarisation that an equal pressure on all sides gives, is 0.1 pC/N in size. For a field along the polar axis, in whichever sense gives the larger result, the least of the three principal strain coefficients is −0.9 pC/N.", "The electrons' and the atoms' parts largely cancel, so e and the figures that follow from it are rough.", "The lowest vibration at Γ, at 18 cm⁻¹, is too near zero to tell whether the crystal would distort."]}, "run_times": {"this_property": ["r²SCAN DFPT Γ-point phonons, permittivity and Born charges with their ground state (32 atoms, 49 k-points, further k-points of its own for the field's response): 5.0 min on 16 vCPUs (Intel Xeon).", "r²SCAN single point with Berry-phase polarisation (32 atoms, 49 k-points): 26 s on 4 vCPUs (Intel Xeon).", "r²SCAN single point with Berry-phase polarisation, 4 runs (32 atoms, 49 k-points): 10 to 24 s each on 16 vCPUs, summing to 68 s.", "Together these used 99 vCPU-minutes."]}}